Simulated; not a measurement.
{"defect": "interstitial H", "place": "1.3 Å into the InP from interface 2, the lower cation-terminated (001) face of InP under HfO₂", "stack": "HfO₂ on In-terminated InP(001)", "series": ["interstitial H in a stack of HfO₂ on In-terminated InP(001), by its depth at interface 2, the lower cation-terminated (001) face of InP under HfO₂"], "model": "The clean cell has 221 atoms and is 11.8 × 11.8 Å in the plane. It repeats 16 Å of InP and 12 Å of amorphous HfO₂, with no vacuum. The cell is a periodic stack of 16 Å of InP(001), at its own r²SCAN lattice in the plane, and 12 Å of amorphous HfO₂, of about 9.7 g/cm³. The channel's two faces have 36 In–O and 2 In–H bonds. Two of the crystal's own bonds beside them have opened. The film has just enough oxygen to close every shell. The learned potentials NEP89 and PET-MAD melted the film and cooled it over about 160 ps, with restraints that kept the faces' chosen bonds, the layers and a small dipole, and kept it from crystallising. It was chosen from several such quenches for a clean gap and a weak field in the channel, in r²SCAN. r²SCAN made and undid 24 defects in it, to let it settle, and relaxed its atoms and its period. A real interface has many local structures, and this is only one model.", "method": "Plane-wave PAW DFT in our DFT code, with waves that fade out about a cutoff of 510 eV and end at 561, the one k-point (¼, ¼, ¼) and 0.01 eV of Gaussian smearing. The meta-GGA r²SCAN and the screened hybrid HSE06 each relaxed all the atoms, at a fixed lattice. The learned potential PET-MAD, which knows no charge, relaxed 70 starts near this site and proposed 29 forms. Rough neutral single points, and then the relaxed states' orbitals, suggested which charges could be stable with the Fermi level between about -1.6 and 2.9 eV on HSE06's scale below. No charge past ±4 was tried, nor past ±2 in a cell that differs from the clean one only by an O atom or an added H. r²SCAN relaxed the likeliest forms, and some that were built by rule, with the charge +1, 0 or −1. In each charge that it held, it also relaxed any new form among the lowest two that another learned potential found from those forms and 32 or more distortions. That search had two rounds, whose starts and forms are counted together, repeats included. The second had more and other distortions, and handed up to twice as many forms to r²SCAN. HSE06 relaxed the lowest of them and further starts, with the charge +1, 0 or −1. Each charge's lowest state was then solved again, in every functional, with a free spin and a search for lower electronic states. A charge counts only if it stays at the defect. Its periodic images are removed by this study's own solution of Komsa and Pasquarello's model, with a Gaussian charge and a fitted dipole between layers of calculated permittivity, lined up at the far atoms. As a check, HSE06 relaxed each state again in a cell of twice the area, without that search. A layer's band edges are calculated apart, in the same functional on a k-mesh, and lined up by the potential at its inner atoms. They are the bulk material's, and lack a thin layer's confinement, though a monolayer's are those of the lone sheet. A crystal's have r²SCAN's shift from spin–orbit coupling, which nothing else has, and a glass's lie in the tails of its bands. No energy has vibrations or temperature.", "known_errors": "Against 10 measured levels of dangling bonds at Si and SiC under SiO₂, HSE06 was 0.58 eV off on average (28% of the gap). That failed our check, as it did no better between like cases than predicting no change. On Si its +1/0 levels were on average 0.31 eV too low (28%), and its 0/−1 levels 0.13 eV too high (12%). On SiC those of a C adatom over a second-layer C, which may not be the measured centre, were 2.01 eV too high (62%). Against 46 measured levels of main-group defects in bulk crystals, placed in the middle of such stacks' channels, HSE06 gave a value for 43, and was 0.13 eV off on average (7% of the gap). That missed our marks, but beat predicting no change between like cases. Against 24 measured levels of transition metals placed likewise, HSE06 was 0.18 eV off on average (13% of the gap). That passed our check. Against 9 measured levels in insulators, which are less surely assigned, HSE06 gave a value for 7, and was 0.54 eV off on average (8% of the insulator's calculated gap), mostly too low. That missed our marks, but beat predicting no change between like cases. Against 36 measured valence offsets at insulators, HSE06 was 0.73 eV off on average (36% of their size), mostly too low. That missed our marks, but beat predicting no change between like cases. HSE06's isotropic hyperfine couplings were a median of 22% from 9 measured ones. That missed our marks, but beat predicting no change between like cases. This stack's HSE06 barrier for holes from InP into amorphous HfO₂, as a mean over its interfaces, is 0.15 eV (8%) under one laboratory's measurement. This stack's HSE06 barrier for electrons from the valence edge of InP into amorphous HfO₂, as a mean over its interfaces, is 0.01 eV (0%) over one laboratory's measurement. A 4×4 k-mesh moved r²SCAN's formation energies of seven defects by up to 0.03 eV (about 1%) in a stack on Si that is 12 Å wide, and a Si vacancy's by 0.18 eV (about 5%) in one of 11 Å. The search for forms had one round unless the method says two, and it can miss a lower one, above all in a glass. After one round, a harder search put some charge over 0.1 eV lower in r²SCAN in 18 of 70 random defects, by 0.55 eV on average (19% of those formation energies) and up to 1.3. After two, a third round did so in 8 of 50 others, by 0.47 eV on average (23% of those formation energies) and up to 1.0. A state with fewer than two unpaired electrons had our DFT code's light search for lower electronic states, and its standard one lowered none of 180 such states. In 139 defects, VASP's r²SCAN levels on the same structures differed by 0.02 eV on average (0.8% of the first layer's HSE06 gap).", "notes": ["In charge +1 it lies 0.7 Å into the amorphous HfO₂ from interface 2, the lower cation-terminated (001) face of InP under HfO₂.", "In charge −1 it lies 0.0 Å into the amorphous HfO₂ from interface 2, the lower cation-terminated (001) face of InP under HfO₂.", "At a level outside the gap of InP, one of the two charges would in time give its carrier to those bands. It stays at the defect here, since this thin cell's gap is wider or its own atoms hold it."], "conventions": "Edges, levels and orbitals count from each functional's own valence edge of InP, where that layer comes nearest to the defect. A formation energy has the Fermi level there, and exchanges atoms with H₂ molecules. Atoms keep their numbers in the clean stack. The near atoms' places count from the defect's centre, with z across the layers. Each is at its periodic image nearest that, so a bond may cross the cell's edge. An IAO charge is an atom's charge in our DFT code's intrinsic atomic orbitals. A distortion includes any shift of whole layers against each other, which so small a cell can exaggerate.", "band_edges_eV": {"HSE06": {"InP": {"valence": 0.0, "conduction": 1.32}, "amorphous HfO₂": {"valence": -1.54, "conduction": 4.02}}, "HISS": {"InP": {"valence": 0.0, "conduction": 1.7}, "amorphous HfO₂": {"valence": -1.91, "conduction": 4.44}}, "TASK": {"InP": {"valence": 0.0, "conduction": 1.78}, "amorphous HfO₂": {"valence": -1.13, "conduction": 4.19}}, "r²SCAN": {"InP": {"valence": 0.0, "conduction": 1.0}, "amorphous HfO₂": {"valence": -1.09, "conduction": 3.35}}, "G₀W₀ from HSE06, in the bulk crystal, on HSE06's scale, with no like correction to the defect's levels": {"known_error": "G₀W₀'s edges aren't shown to be better than the hybrids'. It has no vertex terms or vibrations, its gap of Si is 1.41 eV, or 26% over the 1.12 measured at room temperature, and a start from r²SCAN made seven crystals' gaps 6 to 15% narrower.", "InP": {"valence": -0.57, "conduction": 0.9}}}, "lowest held charges as the Fermi level rises through the gap of InP": {"HSE06": ["+1"], "HISS": ["+1"], "TASK": ["+1"], "r²SCAN": ["+1"]}, "charge_transition_levels": [{"charges": "+1/0", "eV": {"HSE06": 3.25, "HISS": 3.53, "TASK": 3.26, "r²SCAN": 2.8}, "against InP": {"over the conduction edge": ["HSE06", "HISS", "TASK", "r²SCAN"]}, "in_HSE06": {"both_charges_can_be_the_lowest": false, "mass_weighted_distortion_angstrom_root_u": 8.9, "note": "The two charges differ in their bonds, so the distortion and any relaxation energy include that rebonding, which may have a barrier.", "from the edges of InP, eV": {"over_valence": 3.25, "under_conduction": -1.93}, "from the edges of amorphous HfO₂, eV": {"over_valence": 4.79, "under_conduction": 0.77}, "at the fixed atoms of charge 0": {"vertical_level_eV": 0.79, "relaxation_energy_eV": 2.46}, "eV in a cell of twice the area": 3.25}}, {"charges": "+1/−1", "eV": {"HSE06": 2.01, "HISS": 2.2, "TASK": 1.93, "r²SCAN": 1.67}, "against InP": {"over the conduction edge": ["HSE06", "HISS", "TASK", "r²SCAN"]}, "in_HSE06": {"both_charges_can_be_the_lowest": true, "mass_weighted_distortion_angstrom_root_u": 8.9, "that without the shift of the whole InP against the rest": 8.1, "note": "The two charges differ in their bonds, so the distortion and any relaxation energy include that rebonding, which may have a barrier.", "from the edges of InP, eV": {"over_valence": 2.01, "under_conduction": -0.69}, "from the edges of amorphous HfO₂, eV": {"over_valence": 3.54, "under_conduction": 2.01}, "eV in a cell of twice the area": 2.01}}, {"charges": "0/−1", "eV": {"HSE06": 0.76, "HISS": 0.88, "TASK": 0.61, "r²SCAN": 0.53}, "against InP": {"in the gap": ["HSE06", "HISS", "TASK", "r²SCAN"]}, "in_HSE06": {"both_charges_can_be_the_lowest": false, "mass_weighted_distortion_angstrom_root_u": 8.2, "note": "The two charges differ in their bonds, so the distortion and any relaxation energy include that rebonding, which may have a barrier.", "from the edges of InP, eV": {"over_valence": 0.76, "under_conduction": 0.56}, "from the edges of amorphous HfO₂, eV": {"over_valence": 2.3, "under_conduction": 3.26}, "at the fixed atoms of charge −1": {"vertical_level_eV": -0.17, "relaxation_energy_eV": 0.93}, "eV in a cell of twice the area": 0.76}}], "U = E(q+1) + E(q−1) − 2E(q), in eV, by q": {"0": {"HSE06": -2.49, "HISS": -2.65, "TASK": -2.66, "r²SCAN": -2.27}}, "charge_states": [{"charge": "+1", "formation_energy_eV": {"HSE06": -1.56, "HISS": -1.73, "r²SCAN": -1.21}, "in_HSE06": {"net_spin_moment_mu_B": 0, "atoms": [{"atom": "H222", "bonds_angstrom": {"O101": 0.97}, "iao_charge": 0.38}], "new_bonds_angstrom": {"O101–H222": 0.97}, "largest_move_of_a_host_atom_angstrom": {"within 5 Å": 0.64, "beyond": 0.16}, "included_correction_for_periodic_images_eV": 0.05, "near_atoms_angstrom": {"P11": [1.1, -1.03, 1.15], "H110": [-1.91, -0.93, -0.23], "Hf184": [0.17, 0.86, -2.22], "O107": [-0.34, -1.1, -2.12], "In3": [-0.31, -2.38, -0.49], "O105": [1.34, 1.98, -0.73], "In17": [-0.27, 0.57, 2.59], "In2": [2.75, 0.54, 0.23], "O171": [-1.67, 1.56, -1.88], "P14": [-1.7, 2.16, 1.24], "In6": [-2.94, 0.61, -0.28], "In1": [-0.18, 3.56, -0.17], "O106": [2.21, 0.86, -2.96], "H222": [1.74, -2.79, -2.01], "O101": [1.21, -3.52, -1.64], "O102": [3.91, -0.55, -1.1], "O182": [-0.2, 0.55, -4.11], "O141": [0.69, 2.85, -2.98]}}, "change of HSE06's formation energy in a cell of twice the area, eV": 0.01, "higher_forms_without_the_electronic_search": {"HSE06": [{"eV_higher": 0.13, "net_spin_moment_mu_B": 0, "new_bonds_angstrom": {"O126–H222": 0.97}}], "r²SCAN": [{"eV_higher": 0.17, "net_spin_moment_mu_B": 0, "new_bonds_angstrom": {"O126–H222": 0.97}}, {"eV_higher": 0.29, "net_spin_moment_mu_B": 0, "new_bonds_angstrom": {"O138–H222": 0.97}}, {"eV_higher": 0.37, "net_spin_moment_mu_B": 0, "new_bonds_angstrom": {"In1–O171": 2.3, "In4–P9": 2.52, "In7–O190": 2.25, "O154–H222": 0.97}, "broken_bonds_angstrom": {"In4–O154": 3.24, "In4–O190": 3.5, "In6–O171": 2.81}}, {"eV_higher": 1.1, "net_spin_moment_mu_B": 0, "new_bonds_angstrom": {"In1–O141": 2.38, "In3–O165": 2.21, "P11–H222": 1.41}, "broken_bonds_angstrom": {"In3–P11": 3.79, "O141–Hf219": 2.96}}]}}, {"charge": "0", "formation_energy_eV": {"HSE06": 1.7, "HISS": 1.8, "r²SCAN": 1.59}, "in_HSE06": {"net_spin_moment_mu_B": 1, "atoms": [{"atom": "H222", "bonds_angstrom": {"P11": 1.517, "Hf184": 2.343}, "bond_angles_degrees": [132.5], "iao_charge": -0.08}], "new_bonds_angstrom": {"P11–H222": 1.52, "Hf184–H222": 2.34}, "largest_move_of_a_host_atom_angstrom": {"within 5 Å": 0.35, "beyond": 0.05}, "hirshfeld_spins": {"In20": 0.25, "P11": 0.14, "H222": 0.11, "Hf184": 0.06}, "hyperfine_couplings_MHz": [{"atom": "In20", "isotope": "In-115", "isotropic": 2317.9, "principal_values": [2216.9, 2217.8, 2518.9]}, {"atom": "P11", "isotope": "P-31", "isotropic": 344.9, "principal_values": [328.2, 352.4, 354.1]}, {"atom": "H222", "isotope": "H-1", "isotropic": 302.8, "principal_values": [299.7, 300.8, 307.9]}, {"atom": "P12", "isotope": "P-31", "isotropic": 115.3, "principal_values": [99.1, 102.9, 144.0]}], "localised_orbitals": [{"eV": 0.89, "spin": "up", "filling": 1.0, "share_on_the_near_atoms": 0.41, "largest_shares": {"In20": 0.23, "P11": 0.15, "H222": 0.14, "P27": 0.06}}], "included_correction_for_periodic_images_eV": 0.0, "near_atoms_angstrom": {"H222": [0.0, 0.0, 0.0], "P11": [0.88, -0.9, 0.85], "Hf184": [0.22, 0.82, -2.18], "O107": [-0.32, -1.14, -2.14], "H110": [-2.23, -1.0, -0.71], "O105": [1.39, 2.04, -0.74], "In17": [-0.31, 0.57, 2.62], "In3": [-0.17, -2.72, -0.79], "In2": [2.78, 0.55, 0.21], "O171": [-1.58, 1.64, -1.9], "P14": [-1.75, 2.08, 1.21], "In6": [-2.99, 0.54, -0.33], "In1": [-0.2, 3.51, -0.16], "O106": [2.25, 0.86, -2.93], "O182": [-0.15, 0.53, -4.09], "O102": [3.95, -0.55, -1.09], "O141": [0.74, 2.84, -3.02]}}, "change of HSE06's formation energy in a cell of twice the area, eV": 0.01}, {"charge": "−1", "formation_energy_eV": {"HSE06": 2.46, "HISS": 2.67, "r²SCAN": 2.12}, "in_HSE06": {"net_spin_moment_mu_B": 0, "atoms": [{"atom": "H222", "bonds_angstrom": {"In2": 1.868, "Hf184": 1.92}, "bond_angles_degrees": [118.3], "iao_charge": -0.24}], "new_bonds_angstrom": {"In2–H222": 1.87, "Hf184–H222": 1.92}, "largest_move_of_a_host_atom_angstrom": {"within 5 Å": 0.83, "beyond": 0.14}, "included_correction_for_periodic_images_eV": 0.05, "near_atoms_angstrom": {"H222": [1.48, -0.37, -1.3], "P11": [1.05, -1.19, 1.29], "H110": [-1.86, -0.89, -0.04], "Hf184": [0.26, 0.8, -2.2], "O107": [-0.59, -1.12, -2.1], "In2": [2.56, 0.34, 0.05], "In3": [-0.09, -2.51, -0.63], "O105": [1.31, 2.13, -0.74], "In17": [-0.31, 0.52, 2.58], "O171": [-1.62, 1.56, -1.85], "In6": [-2.88, 0.58, -0.27], "P14": [-1.71, 2.17, 1.27], "In1": [-0.2, 3.56, -0.15], "O106": [2.29, 0.96, -3.02], "O182": [-0.11, 0.5, -4.1], "O141": [0.72, 2.85, -3.05], "O102": [4.07, -0.55, -1.11]}}, "change of HSE06's formation energy in a cell of twice the area, eV": 0.01, "higher_forms_without_the_electronic_search": {"HSE06": [{"eV_higher": 0.23, "net_spin_moment_mu_B": 0, "new_bonds_angstrom": {"In3–H222": 1.84, "In7–O190": 2.46}, "broken_bonds_angstrom": {"In4–O190": 2.81}}], "r²SCAN": [{"eV_higher": 0.17, "net_spin_moment_mu_B": 0, "new_bonds_angstrom": {"In3–H222": 1.86}, "broken_bonds_angstrom": {"In4–O190": 2.78}}, {"eV_higher": 0.28, "net_spin_moment_mu_B": 0, "new_bonds_angstrom": {"Hf184–H222": 1.95}}, {"eV_higher": 0.62, "net_spin_moment_mu_B": 0, "new_bonds_angstrom": {"In1–O141": 2.32, "In3–H222": 2.13, "Hf142–H222": 2.0, "Hf143–O165": 2.17, "Hf185–H222": 2.16}, "broken_bonds_angstrom": {"O141–Hf219": 3.26, "Hf142–O165": 3.83, "Hf143–O175": 3.21, "O167–Hf197": 2.94}}, {"eV_higher": 0.94, "net_spin_moment_mu_B": 0, "new_bonds_angstrom": {"In2–O106": 2.21, "O116–Hf197": 2.27, "O120–Hf218": 2.42, "Hf133–H222": 1.9, "Hf219–H222": 1.91}, "broken_bonds_angstrom": {"In4–O190": 2.74, "O106–Hf219": 3.02}}]}}], "agreement_of_the_functionals": {"formation_energies_of_one_sign": "3 of 3"}, "run_times": ["r²SCAN relaxation in our DFT code (221 atoms): 172 s on 16 vCPUs (AMD EPYC).", "search of the defect's forms with the learned potential PET-MAD, 2 runs (222 atoms): 295 to 376 s each on 16 vCPUs (AMD EPYC, Intel Xeon).", "r²SCAN single point with a search for lower states in our DFT code (221 atoms): 195 s on 32 vCPUs (AMD EPYC).", "r²SCAN rough single points on the proposed forms in our DFT code, 8 runs (222 atoms): 140 to 283 s each on 16 vCPUs (AMD EPYC, AMD EPYC 9755, Intel Xeon, Intel Xeon 6975P-C).", "r²SCAN relaxation in our DFT code, 33 runs (222 atoms): 14 to 44 s each on one H100.", "relaxations with a learned potential, and not DFT, 5 runs (222 atoms): 7 to 16 s each on one shared H100.", "r²SCAN single point with a search for lower states in our DFT code, 4 runs (222 atoms): 18 s each on one H100.", "HSE06 relaxation in our DFT code (221 atoms): 416 s on 32 vCPUs (AMD EPYC).", "HSE06 single point with a search for lower states in our DFT code (221 atoms): 71 s on one H200.", "HSE06 relaxation in our DFT code, 9 runs (222 to 443 atoms): 24 to 135 s each on one H100.", "HSE06 single point with a search for lower states in our DFT code, 5 runs (222 atoms): 64 to 74 s each on one H100.", "HISS single point with a search for lower states in our DFT code, 3 runs (222 atoms): 78 to 88 s each on one H100.", "HISS single point with a search for lower states in our DFT code (221 atoms): 102 s on one H200.", "TASK single point with a search for lower states in our DFT code, 3 runs (222 atoms): 18 to 19 s each on one H100.", "TASK single point with a search for lower states in our DFT code (221 atoms): 180 s on 32 vCPUs (AMD EPYC)."]}